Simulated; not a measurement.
{"film": "amorphous In–Zn oxide (In:Zn = 5:1)", "defect": "an oxygen vacancy", "method": "Plane-wave PAW DFT in VASP 6.6.1, with the potentials In_d, Ga_d_GW, Zn, O and H, at 450 eV, in a periodic amorphous cell of about 72 metal atoms, made self-consistent at the one k-point (¼, ¼, ¼). Each run begins with a rough one in PBEsol, which in a charged cell gives a BRMIX warning, as it starts from neutral atoms. Every run is a single point at a structure that r²SCAN relaxed in our DFT code, in a cell that a learned potential had quenched. A defect's structure is a minimum from a search about one site. It needn't be the lowest there, nor its charge the stable one. The cell has one defect for about 100 O, and a uniform background cancels any charge. Its O are matched to the perfect film's by the least movement, which also names any vacant site, and a distance from the defect is from the nearest of that site and its H. r²SCAN and LAK are meta-GGAs, and HSE06 is a screened hybrid. A shift is a core electron's binding energy, as XPS sees it, less its element's mean in the perfect cell. An initial-state shift has no hole, and is that of the depth of r²SCAN's 1s level, for the metals too. A shift with the hole comes from the cost in total energy of taking an electron from one atom's O 1s, In 3d, Ga 2p or Zn 2p shell and out of the cell, while the valence electrons relax, without spin, and the atoms and the other core electrons are held. That cost less the 1s level's depth is set against its mean over eight O, or two atoms of that metal, drawn at random from the perfect cell, and the difference is added to the initial-state shift. A defect's cell is aligned with the perfect one on the levels of the half of the atoms that lie furthest from the defect. The atoms described are any hydroxyl's O, the nearest metal to any H on metal and, where electrons are trapped, the nearby metal or pair of metals whose spheres gain most s electrons in r²SCAN. Beside an H, those must also match the metals that hold the electrons in our DFT code. If that leaves no O or no metal, the most changed one is added, which is that within 4 Å whose 1s level the defect moves most, up or down. In, Ga and Zn count as bonded to O within 2.65, 2.35 and 2.5 Å, and to H within 2.45, 2.2 and 2.25, and H to O within 1.3.", "film's_making": "The film is modelled by 7 cubic, periodic and stoichiometric cells of 174 atoms, with no surface and no hydrogen of their own. A learned potential cooled each from a melt, at 30 K/ps from 1,900 to 700 K, at no pressure. Most compositions were cooled more slowly, but those like this one then tend to crystallise. 1 more of this film's cells was dropped for beginning to crystallise. r²SCAN relaxed the cells to zero pressure, though a cube keeps a shear stress of about 1 GPa, and aged them: it put a vacancy (neutral, and +2) or a proton at each O, or a hydride beside each metal atom, relaxed, undid that and relaxed again, and kept any form that was over 0.04 eV lower with no O–O or metal–metal bond. A wider search can still find lower ones. A sputtered or ALD film isn't made so, and its structure may differ.", "known_errors": "An initial-state shift can have the wrong sign beside a defect: in our first 450 or so defects, r²SCAN's hole added 0.4 to 1.0 eV at a hydroxyl, and took 0.3 to 1.0 eV from a metal with trapped electrons, 0.2 ± 0.1 from a hydride's metal and 0.1 ± 0.2 from an O beside a vacancy. Beside a charged defect that was alone, with no free carriers, the shifts would be roughly 0.2 eV higher for each positive charge and lower for each negative one, which can be 100% of them, and that isn't added. The few drawn atoms leave the zero of the shifts with a hole unsure by about 0.04 eV, or 8% of a shift of 0.5 eV. In five defects' cells, a cutoff of 600 eV or four k-points moved r²SCAN's shifts by at most 0.01 eV, or 2% of their mean size. Between gases, such shifts were within about 5% of those of PySCF with all electrons, though each metal had only two or three gases. No larger cell was tried, and no second code has repeated a film.", "lab_check": "Against hydroxyls' measured O 1s shifts in eight crystalline hydroxides and oxyhydroxides, r²SCAN's were 14% (0.16 eV) off on average, mostly too small, which passes our bar of 25%. LAK's and HSE06's were 12% off. In amorphous InGaZnO₄, ZnGa₂O₄ and ZnAl₂O₄, seven separations of O 1s from a metal's line, less the same in that metal's own oxide, were 92% (0.23 eV) off in r²SCAN, which misses that bar, though the sources themselves scatter by 0.1 to 0.3 eV. The shifts of metal–metal bonds in GaSe and InSe had the right sign and were 33% too small, but are too few for a test. No shift at a vacancy or a hydride was checked.", "series": "XPS shifts: oxygen vacancies in amorphous In–Zn oxide (In:Zn = 5:1)", "cell": {"name": "cell 6, site 100", "atoms_with_no_defect": "In60 Zn12 O102", "side_Å": 13.24, "film's_density_g/cm³": 6.63}, "charge": "+2", "metals_about_the_vacant_site_in_the_perfect_film": "In2Zn", "atoms_within_4_Å_of_the_defect_or_described_below,_by_their_numbers_in_this_cell,_xyz_in_Å": "the vacant site: 0.00 0.00 0.00; Zn 69: 0.00 -0.76 -1.96; O 77: 1.73 -0.54 -1.16; In 8: 2.02 1.37 -0.34; In 38: -2.52 0.22 0.14; O 145: -1.71 0.16 -1.90; O 156: -0.01 -2.25 1.30; Zn 65: -0.58 1.11 2.27; O 86: 1.16 1.68 1.62; O 168: 0.44 2.77 -0.74; O 89: -2.06 -0.28 2.17; O 129: -2.02 2.07 0.95; O 153: -0.24 -2.71 -1.86; O 137: 2.98 -0.56 1.29; O 122: -2.78 -1.82 -0.43; In 9: 2.03 -2.37 1.31; In 13: -1.33 -3.37 0.05; O 106: 0.50 -0.22 3.66; In 47: -0.96 -1.80 3.16; O 102: 0.94 -0.33 -3.74; In 35: 2.40 0.66 3.01", "atoms": [{"line": "O 1s of atom 122", "is": "the most changed O within 4 Å", "neighbours_(and_how_many_O_each_metal_has)": "In at 2.14 Å (5 O), In at 2.18 Å (6 O), In at 2.18 Å (6 O), In at 2.37 Å (6 O)", "from_the_defect_Å": 3.35, "in_the_perfect_film": "In at 2.09 Å (5 O), In at 2.09 Å (6 O), In at 2.11 Å (6 O)", "moved_from_there_Å": 0.4, "initial-state_shift_in_r²SCAN_eV": -0.08, "of_which_the_change_from_the_perfect_film_eV": 0.42, "shift_with_the_hole_eV": {"r²SCAN": -0.15, "LAK": -0.16, "HSE06": -0.16}}, {"line": "In 3d of atom 38", "is": "the most changed metal within 4 Å", "neighbours": "O at 2.07, 2.14, 2.15, 2.15 and 2.19 Å; nearest metal Zn at 3.02 Å", "from_the_defect_Å": 2.54, "in_the_perfect_film": "O at 2.11, 2.11, 2.20, 2.21, 2.22 and 2.29 Å; nearest metal Zn at 2.81 Å", "moved_from_there_Å": 0.31, "initial-state_shift_in_r²SCAN_eV": 0.05, "of_which_the_change_from_the_perfect_film_eV": 0.52, "shift_with_the_hole_eV": {"r²SCAN": -0.04, "LAK": -0.05, "HSE06": -0.02}}], "other_atoms_within_4_Å": {"columns": "the atom (and its neighbours), its distance from the defect in Å, its initial-state shift in r²SCAN, and the change in that from the perfect film, in eV", "rows": ["Zn 69 (4 O) 2.10 0.10 0.18", "O 77 (In2Zn, was In3Zn) 2.15 -0.03 0.15", "In 8 (5 O, was 6 O) 2.46 0.15 0.09", "O 145 (In3Zn) 2.56 0.62 0.38", "O 156 (In3, was In4) 2.59 -0.08 -0.05", "Zn 65 (5 O, was 4 O) 2.60 -0.13 -0.02", "O 86 (In3Zn) 2.61 0.15 0.11", "O 168 (In3, was In4) 2.90 -0.26 0.00", "O 89 (In3Zn) 3.01 -0.20 0.27", "O 129 (In2Zn2) 3.04 -0.09 0.17", "O 153 (InZn3) 3.29 0.14 -0.10", "O 137 (In3, was In4) 3.30 0.19 0.16", "In 9 (4 O, was 5 O) 3.39 0.24 -0.12", "In 13 (6 O) 3.63 -0.26 -0.16", "O 106 (In3Zn) 3.70 -0.13 -0.31", "In 47 (5 O, was 6 O) 3.76 -0.14 0.04", "O 102 (In3Zn) 3.87 0.16 -0.15", "In 35 (5 O) 3.90 -0.01 0.11"]}, "initial-state_shifts_in_r²SCAN_of_the_cell's_101_O": {"mean_change_from_the_perfect_film_of_the_12_within_4_Å_eV": 0.09, "greatest_eV": {"here": 0.91, "at_the_same_sites_in_the_perfect_film": 0.65}, "number_over_+0.8_eV": {"here": 1, "at_the_same_sites_in_the_perfect_film": 0}}, "rough_addition_to_the_shifts_beside_the_defect_if_it_were_alone,_with_no_background_or_free_carriers,_as_a_point_charge_in_the_film's_calculated_static_permittivity_eV": 0.33, "mean_seconds_for_one_hole_on_16_vCPUs,_with_the_last_two_starting_from_r²SCAN's_orbitals": {"the start in PBEsol": 247, "r²SCAN": 412, "LAK": 508, "HSE06": 2402}, "run_times": ["r²SCAN ground state, with core levels and field gradients, in VASP, 2 runs (173 to 174 atoms): 508 to 717 s each on 16 vCPUs (AMD EPYC).", "single points with a core hole in r²SCAN, then LAK, then HSE06, in VASP, 2 runs (173 atoms): 3,563 to 3,575 s each on 16 vCPUs (AMD EPYC, Intel Xeon).", "LAK ground state, with core levels and field gradients, in VASP (173 atoms): 767 s on 16 vCPUs (Intel Xeon).", "HSE06 ground state, with core levels and field gradients, in VASP (173 atoms): 2,371 s on 16 vCPUs (Intel Xeon)."]}